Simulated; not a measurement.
{"formula": "Ca2Fe5B4", "space_group": "Fmmm", "property": "relaxed structure and formation energy", "method": {"name": "r²SCAN", "program": "dft", "known_error": "On magnetic metals in our tests, it missed measured formation enthalpies by 0.08 eV per atom and volumes by 2% on average. Its competing phases and elements may have used any of our builds. Put on one zero, their energies agreed within 0.13 meV per atom in nine of ten, but about one magnetic run in fifty ended in another state."}, "notes": ["A learned potential took the relaxation's first steps, and DFT finished it. No distortion of lower symmetry was looked for, except any that an order of spins or orbitals brings, so the crystal may be unstable against one.", "The hull is built from a list of measured and predicted phases of these elements, in the same method. Most of those were relaxed by a learned potential and then loosely by DFT, which in a few left the potential's cell as it was.", "In our tests the cohesive energies of 22 transition metals missed by 0.4 eV per atom on average, and a compound carries its elements' errors in proportion.", "The states at the Fermi level are averaged over about 0.1 eV.", "A label such as Fe1 counts that element's sites, in the structure's order.", "Our list of phases has no other structure of this formula, so none was compared.", "r²SCAN puts the magnetic metals Cr, Fe and Co too low in energy beside many of their compounds, so one that has been made can seem unstable, most of all where that element is among its competing phases. In our tests, the formation energies of CoSb, Co₂P, Zr₂Co, HfCo₂, FeGe, FeSi and Cr₃Si lay about 0.1 to 0.2 eV per atom above measured ones, but those of Pt's alloys with Cr or Fe (CrPt₃, FePt, FePt₃ and Fe₃Pt) lay about as far below.", "r²SCAN can give a metal moments that are too large, or that the real one lacks, and can choose the wrong order."], "caution": "Some of these results are doubtful; see the notes after them.", "structure": {"cell": {"a": 5.173, "b": 9.545, "c": 10.738}, "sites": [["Ca", "8i", 0, 0, 0.3485], ["Fe", "4a", 0, 0, 0], ["Fe", "8e", 0.25, 0.25, 0], ["Fe", "8f", 0.25, 0.25, 0.25], ["B", "16m", 0, 0.1651, 0.1327]], "relaxed_in": "r²SCAN", "before_relaxation": {"source": "a calculated one from the Open Quantum Materials Database", "space_group": "Fmmm", "cell": {"a": 5.127, "b": 9.512, "c": 10.732}, "sites": [["Ca", "8i", 0, 0, 0.3499], ["Fe", "4a", 0, 0, 0], ["Fe", "8e", 0.25, 0.25, 0], ["Fe", "8f", 0.25, 0.25, 0.25], ["B", "16m", 0, 0.1597, 0.134]]}}, "values": {"formation_energy_eV_per_atom": -0.136, "energy_above_hull_meV_per_atom": 109, "cohesive_energy_eV_per_atom": 4.89, "band_gap_eV": 0.0, "states_at_fermi_level_per_eV_per_atom": 0.4, "unenhanced_sommerfeld_coefficient_mJ_per_K2_per_mol_of_atoms": 0.93, "density_g_per_cm3": 5.04, "volume_Å3_per_atom": 12.05, "magnetic_order": "ferrimagnetic", "kind_of_order_is_decided_in_this_method": false, "net_moment_μB_per_formula_unit": 4.1, "dimensions_of_bonding": 3, "is_polar": false, "nearest_neighbours_Å": {"Fe–B": 1.98, "Ca–B": 2.8}, "neighbours": {"Ca": "8 B (2 at 2.80, 4 at 3.04 and 2 at 3.20 Å), 10 Fe (4 at 2.91, 2 at 3.06 and 4 at 3.16 Å) and 3 Ca (1 at 3.25 and 2 at 3.34 Å)", "Fe1": "4 B at 2.12 Å, 4 Fe at 2.71 Å and 4 Ca at 3.06 Å", "Fe2": "4 B at 2.09 Å, 6 Fe (2 at 2.59, 2 at 2.68 and 2 at 2.71 Å) and 4 Ca at 3.16 Å", "Fe3": "4 B at 1.98 Å, 4 Fe (2 at 2.59 and 2 at 2.68 Å) and 4 Ca at 2.91 Å", "B": "5 Fe (2 at 1.98, 2 at 2.09 and 1 at 2.12 Å) and 3 Ca (1 at 2.80 and 2 at 3.04 Å)"}, "lowest_mixture_of_other_formulas": [{"formula": "Fe2B", "space_group": "I4/mcm", "share_of_atoms": 0.682, "formation_energy_eV_per_atom": -0.243, "structure_is_from": "the Materials Project"}, {"formula": "CaB4", "space_group": "P4/mbm", "share_of_atoms": 0.171, "formation_energy_eV_per_atom": -0.466, "structure_is_from": "the Materials Project"}, {"formula": "Ca", "share_of_atoms": 0.148}], "energy_above_that_mixture_meV_per_atom": 109}, "notes_on_the_results": {"notes": ["The formation energy is relative to fcc Ca, ferromagnetic bcc Fe and α-rhombohedral B.", "The magnetic order is undecided, since the lowest states are too close to rank with confidence."]}, "run_times": {"relaxation_and_ground_state": ["The learned potential PET-OMat, first guess at the structure, which DFT may not use (11 atoms): 8 s on 4 vCPUs (AMD EPYC).", "r²SCAN single point, 8 runs (11 atoms): from 9 s (96 k-points, spin-polarised) to 35 s (320 k-points, spin-polarised, light settings) on 4 vCPUs (AMD EPYC), summing to 2.7 min.", "r²SCAN single point, 20 runs (spin-polarised): from 7 s (11 atoms, 320 k-points, light settings) to 89 s (44 atoms, 96 k-points, light settings) on 16 vCPUs, summing to 8.9 min.", "r²SCAN relaxation, 6 runs (spin-polarised): from 17 s (11 atoms, 320 k-points, 6 steps) to 42 s (22 atoms, 144 k-points, 5 steps) on 16 vCPUs, summing to 2.6 min.", "r²SCAN single point (22 atoms, 160 k-points, spin-polarised, light settings): 49 s on 16 vCPUs (AMD EPYC).", "r²SCAN single point with band energies (11 atoms, 768 k-points, bands at 298 k-points, spin-polarised): 28 s on 16 vCPUs (AMD EPYC).", "Together these used 3.6 vCPU-hours."]}}